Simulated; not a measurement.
{"formula": "Rb5CuP2", "space_group": "R-3m", "property": "relaxed structure and formation energy", "method": {"name": "r²SCAN+rVV10", "program": "dft"}, "notes": ["A learned potential took the relaxation's first steps, and DFT finished it. No distortion of lower symmetry was looked for, except any that an order of spins or orbitals brings, so the crystal may be unstable against one.", "The hull is built from a list of measured and predicted phases of these elements, in the same method. Most of those were relaxed by a learned potential and then loosely by DFT, which in a few left the potential's cell as it was.", "In our tests the cohesive energies of 22 transition metals missed by 0.4 eV per atom on average, and a compound carries its elements' errors in proportion.", "A label such as Rb1 counts that element's sites, in the structure's order.", "The formation energy is relative to bcc Rb, fcc Cu and black P (measured enthalpies usually start from red P or else from white P, which lies higher).", "The gap in r²SCAN+rVV10 is typically 20 to 30% too narrow, by our tests."], "values": {"formation_energy_eV_per_atom": -0.36, "energy_above_hull_meV_per_atom": 0, "cohesive_energy_eV_per_atom": 2.28, "band_gap_eV": 1.19, "gap_is_direct": false, "least_direct_gap_eV": 1.5, "density_g_per_cm3": 3.61, "volume_Å3_per_atom": 31.75, "magnetic_order": "none", "dimensions_of_bonding": 3, "is_polar": false, "nearest_neighbours_Å": {"Cu–P": 2.21, "Rb–Cu": 3.43, "Rb–P": 3.45, "Rb–Rb": 3.59}, "neighbours": {"Rb1": "8 Rb (6 at 3.59 and 2 at 3.64 Å) and 6 P at 3.98 Å", "Rb2": "3 Cu at 3.43 Å, 8 Rb at 3.64 to 4.08 Å and 3 P at 3.66 Å", "Rb3": "4 P (3 at 3.45 and 1 at 3.46 Å) and 7 Rb (3 at 3.59, 1 at 3.78 and 3 at 4.08 Å) [RbP₄ tetrahedron, angles 104 to 114°]", "Cu": "2 P at 2.21 Å (180° apart) and 6 Rb at 3.43 Å", "P": "1 Cu at 2.21 Å and 10 Rb at 3.45 to 3.98 Å"}, "lowest_mixture_of_other_formulas": [{"formula": "Rb3P", "space_group": "P6_3/mmc", "share_of_atoms": 0.5, "formation_energy_eV_per_atom": -0.301, "structure_is_by_analogy": true}, {"formula": "Rb2CuP", "space_group": "Cmcm", "share_of_atoms": 0.5, "formation_energy_eV_per_atom": -0.396, "structure_is_by_analogy": true}], "energy_above_that_mixture_meV_per_atom": -11}, "structure": {"cell": {"a": 5.797, "c": 26.182}, "sites": [["Rb", "3a", 0, 0, 0], ["Rb", "6c", 0, 0, 0.1389], ["Rb", "6c", 0, 0, 0.2834], ["Cu", "3b", 0, 0, 0.5], ["P", "6c", 0, 0, 0.4154]], "relaxed_in": "r²SCAN+rVV10", "before_relaxation": {"source": "a calculated one from the Alexandria database", "space_group": "R-3m", "cell": {"a": 5.923, "c": 26.836}, "sites": [["Rb", "3a", 0, 0, 0], ["Rb", "6c", 0, 0, 0.1369], ["Rb", "6c", 0, 0, 0.2829], ["Cu", "3b", 0, 0, 0.5], ["P", "6c", 0, 0, 0.4161]]}}, "notes_on_the_results": {"notes": ["Another structure of this formula, one built by analogy with a form of K₅AuP₂, in space group P6_3/mmc, lies 2 meV per atom above the crystal, which counts as a tie, and its volume is about 9% larger.", "The relaxed crystal is itself among the listed phases, one from Alexandria.", "No moments survive from a start with parallel spins.", "The band gap is indirect, from the zone-boundary point k = (0.5, 0, 0.5) to Γ. The least direct gap lies at Γ. Here k is in the reciprocal axes of the conventional cell."], "on_the_method": {"known_error": "On compounds with a large volume per atom in our tests, it missed measured formation enthalpies by 0.06 eV per atom and volumes by 1.7% on average. Its competing phases and elements may have used any of our builds. Put on one zero, their energies agreed within 0.13 meV per atom in nine of ten, but about one magnetic run in fifty ended in another state."}}, "run_times": {"relaxation_and_ground_state": ["The learned potential PET-MAD, first guess at the structure, which DFT may not use (8 atoms): 14 s on 4 vCPUs (AMD EPYC).", "r²SCAN+rVV10 single point, 2 runs (8 atoms): 6 s (196 k-points) and 7 s (32 k-points, spin-polarised) on 4 vCPUs (AMD EPYC).", "r²SCAN+rVV10 relaxation (8 atoms, 32 k-points, 5 steps): 8 s on 4 vCPUs (AMD EPYC).", "r²SCAN+rVV10 single point with band energies, 2 runs (8 atoms, 49 k-points): 4 s (bands at 19 k-points) and 7 s (bands at 40 k-points) on 4 vCPUs (AMD EPYC).", "Together these used 3.1 vCPU-minutes."]}}